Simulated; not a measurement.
{"formula": "RbK2NaI4", "space_group": "P2/m", "property": "refractive index and optical absorption", "method": {"name": "r²SCAN with spin–orbit coupling, by independent particles, with the shift that would give HSE06's gap without the coupling, and without excitons, local fields or phonons", "program": "dft", "known_error": "In our tests it missed 15 measured gaps of compounds of Tl, Pb or Bi by 0.4 eV on average, mostly too low, and eight refractive indices were 4% too high."}, "notes": ["Each transition is smeared by 0.1 eV, which limits how well an onset is placed.", "The onsets rest on HSE06's gap, which is too narrow in such halides, and leave out excitons, which lower a real edge and so take back part of that error. In our tests on five, that gap lay from 1.5 eV under the measured edge of absorption to 0.3 above it.", "The remaining notes are on the crystal's structure and ground state.", "The gap of a halide in r²SCAN+rVV10 is typically 25 to 35% too narrow, by our tests.", "With spin–orbit coupling a gap in r²SCAN+rVV10 is usually too narrow, so it needn't be nearer the real one than the gap without."], "structure": {"cell": {"a": 8.493, "b": 4.904, "c": 8.552, "beta": 109.3}, "sites": [["Rb", "1a", 0, 0, 0], ["K", "1e", 0.5, 0.5, 0], ["K", "1g", 0.5, 0, 0.5], ["Na", "1f", 0, 0.5, 0.5], ["I", "2m", 0.238, 0, 0.7304], ["I", "2n", 0.2489, 0.5, 0.2675]], "relaxed_in": "r²SCAN+rVV10", "starting_structure": "a calculated one from the Alexandria database"}, "values": {"refractive_index_at_long_wavelengths": 1.74, "electronic_permittivity": 3.04, "refractive_index_at_589_nm": 1.79, "birefringence_at_long_wavelengths": 0.002, "birefringence_at_589_nm": 0.002, "abbe_number": 25, "onset_of_direct_absorption_at_1_per_μm_eV": 4.48, "onset_above_band_gap_eV": 0.04, "onset_of_direct_absorption_at_10_per_μm_eV": 5.61, "direct_absorption_at_589_nm_per_μm": 0, "efficiency_of_an_ideal_solar_cell_0.5_μm_thick_by_direct_absorption_percent": 0.0}, "ground_state": {"method": "r²SCAN+rVV10", "program": "dft", "energy_above_hull_meV_per_atom": 22, "magnetic_order": "none"}, "notes_on_the_results": {"notes": ["Every transition is moved up by 0.34 eV, which without the coupling would make the least direct gap 4.76 eV, as in HSE06. The coupling narrows r²SCAN's least direct gap by 0.32 eV, to 4.10 eV, which the shift makes 4.44 eV. It narrows r²SCAN's band gap by 0.32 eV, and the same change turns the 4.76 eV in HSE06 into 4.44 eV.", "Up to 11 eV, the mean ε₂, smoothed by 0.1 eV, has peaks of 5.3 at 6.7 eV and 5.1 at 8.5 eV.", "Without the coupling, by the same functional and shift, absorption would reach 1 per μm at 4.77 eV, which is 0.01 eV above its band gap of 4.76 eV; the index at 589 nm would be 1.78; the Abbe number would be 26.1; a film's efficiency would be 0.0%."]}, "run_times": {"this_property": ["r²SCAN single point, 2 runs (8 atoms): 16 s (32 k-points) and 16 s (120 k-points) on 4 vCPUs (Intel Xeon).", "r²SCAN single point with band energies, 2 runs (8 atoms, 32 k-points): 12 s (bands at 5 k-points) and 25 s (bands at 68 k-points) on 4 vCPUs (Intel Xeon).", "HSE06 single point (8 atoms, 16 k-points): 10 s on 16 vCPUs (Intel Xeon).", "r²SCAN+SOC single point with band energies (8 atoms, 32 k-points, with a search for the band edges over many further k-points): 12 s on 16 vCPUs (Intel Xeon).", "r²SCAN+SOC single point with independent-particle optics (8 atoms, 45 k-points, 1,215-point k-mesh for the optics, 216 bands): 7.0 min on 16 vCPUs (Intel Xeon).", "r²SCAN single point with independent-particle optics (8 atoms, 45 k-points, 1,215-point k-mesh for the optics, 108 bands): 50 s on 16 vCPUs (Intel Xeon).", "r²SCAN single point with independent-particle optics (8 atoms, 54 k-points, 108 bands, k·p interpolation between the k-points): 64 s on 4 vCPUs (Intel Xeon).", "Together these used 2.3 vCPU-hours."]}}